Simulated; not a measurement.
{"formula": "PdGe2", "space_group": "Fm-3m", "property": "shifts of the vibrations at Γ with pressure", "method": {"name": "harmonic modes at Γ, from force constants by perturbation theory in r²SCAN, in cells with 2% less and more volume, with the shape and atoms relaxed", "program": "The DFT code, with our own scripts for the modes and their slopes", "known_error": "In our only test on a metal, Sb, the slope was nearly twice the measured one, while in 14 insulators without moments, half of 62 measured slopes, all under 10 cm⁻¹ per GPa, were met within 0.4."}, "notes": ["A Grüneisen parameter is −d ln ν/d ln V, and a slope is that times the frequency over the bulk modulus, both at zero pressure and 0 K.", "In our tests, two codes' Grüneisen parameters differed by up to 0.15 for lines above 170 cm⁻¹, and mostly by up to 0.4 for those from 90 to 150, and none under 90 was compared. For a line near 90 cm⁻¹ that pressure softens fast, they were −5.9 and −4.4.", "In our tests on 20 non-magnetic metals in r²SCAN, 1.5 times the k-points along each axis changed the highest line's Grüneisen parameter by 3% or less in 18, and by 10 and 14% in the other two.", "The k-points can move a metal's low modes far: in our tests a denser mesh raised one by half in one metal, and made a large imaginary one real in another."], "caution": "Some of these results are doubtful; see the notes after them.", "structure": {"cell": {"a": 6.012}, "sites": [["Pd", "4a", 0, 0, 0], ["Ge", "8c", 0.25, 0.25, 0.25]], "relaxed_in": "r²SCAN", "starting_structure": "a guess, made by putting other elements into a known structure and scaling its cell"}, "values": {"highest_mode_slope_cm-1_per_GPa": 3.6, "highest_mode_gruneisen_parameter": 2.37, "least_gruneisen_parameter_of_modes_from_50_cm-1": 2.37, "modes": [{"frequency_cm-1": 155, "symmetry": "T2g", "allowed_in": "Raman", "gruneisen_parameter": 2.4, "slope_cm-1_per_GPa": 3.4, "kinetic_energy_and_motion": "Ge 100%"}, {"frequency_cm-1": 170, "symmetry": "T1u", "allowed_in": "infrared", "gruneisen_parameter": 2.37, "slope_cm-1_per_GPa": 3.6, "kinetic_energy_and_motion": "Pd 58%, Ge 42%; stretches Pd–Ge"}], "bulk_modulus_GPa": 111}, "ground_state": {"method": "r²SCAN", "program": "dft", "energy_above_hull_meV_per_atom": 150, "magnetic_order": "none"}, "notes_on_the_results": {"notes": ["If it's really a metal, free electrons largely hide the infrared lines.", "A separate calculation of its harmonic spectrum, by frozen waves, found no imaginary mode at its own wavevectors.", "The remaining notes are on the crystal's structure and ground state.", "Another structure of this formula, one built by analogy with a form of PtGe₂, in space group Pnnm, lies 45 meV per atom below the crystal."]}, "run_times": {"this_property": ["r²SCAN relaxation in a fixed cell, 3 runs (3 atoms, 16×16×16 k-mesh, 1 step): 8 to 10 s each on 4 vCPUs (Intel Xeon), summing to 26 s.", "r²SCAN DFPT Γ-point phonons with their ground state, 3 runs (3 atoms, 16×16×16 k-mesh): 70 to 73 s each on 16 vCPUs (Intel Xeon), summing to 3.6 min.", "Together these used 59 vCPU-minutes."]}}